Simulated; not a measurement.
{"formula": "BaSm2CoO5", "space_group": "Immm", "property": "Bader charges", "method": {"name": "r²SCAN+U (U = 2.3 eV on Co), with Bader's analysis of the density", "program": "our DFT code", "known_error": "In our tests on ten compounds of lanthanides with 4f in the core, our DFT code's charge on the lanthanide was 0.03 to 0.08 e higher than VASP's, and no other element's differed by more."}, "notes": ["A Bader charge is not an oxidation state: in a salt it's usually smaller, and in an alloy it also counts how the atoms share the space.", "Our own script averages the atoms' charges, and gives any maximum of the density on a bond between two like atoms of a non-metal or metalloid to those atoms.", "The remaining notes are on the crystal's structure and ground state.", "Sm is calculated as trivalent, with its 4f electrons held in the core, so their moment and levels are left out. Its PAW file is pslibrary's, regenerated with an added f projector that was set by agreement with VASP.", "Sm's empty 4f level may really lie below the conduction band, and narrow the gap.", "In our tests on oxides, the gap in r²SCAN with a U missed measured ones by 0.5 eV on average, and was about as often too wide as too narrow.", "r²SCAN+U can choose the wrong magnetic order, or give one to a crystal that really has none."], "structure": {"cell": {"a": 3.79, "b": 5.889, "c": 11.718}, "sites": [["Ba", "2a", 0, 0, 0], ["Sm", "4j", 0.5, 0, 0.2969], ["Co", "2c", 0.5, 0.5, 0], ["O", "2d", 0.5, 0, 0.5], ["O", "8l", 0, 0.2421, 0.3523]], "relaxed_in": "r²SCAN+U (U = 2.3 eV on Co)", "starting_structure": "a measured one from the Crystallography Open Database"}, "values": {"mean_charges_e": {"Ba": 1.55, "Sm": 2.12, "Co": 1.31, "O": -1.42}, "mean_basin_volumes_Å3": {"Ba": 23.8, "Sm": 15.2, "Co": 8.9, "O": 13.5}}, "ground_state": {"method": "r²SCAN+U", "program": "our DFT code", "energy_above_hull_meV_per_atom": 0, "magnetic_order_without_4f_moments": "antiferromagnetic"}, "run_times": {"this_property": ["Our DFT code, r²SCAN+U single point with Bader charges (18 atoms, 162 k-points, spin-polarised): 33 s on 16 vCPUs (AMD EPYC)."]}}